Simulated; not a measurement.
{"formula": "Y3AgZn", "space_group": "Cmcm", "property": "plasma frequency and Fermi velocity", "method": {"name": "r²SCAN", "program": "The DFT code and BoltzTraP2 26.3.1", "known_error": "In our tests on 28 metals, its plasma frequencies missed the measured ones by 13% in the median and were mostly too high, most of all in the magnets Fe and FeSn, at 1.7 and 2.6 times the measured."}, "notes": ["BoltzTraP2 interpolated the bands from 9600 irreducible k-points. The sums over the Fermi surface are at 300 K, without spin–orbit coupling. The plasma frequency is Drude's, unscreened. All electrons are taken to have one mean free path λ, which isn't calculated. Correlations that make electrons heavier are left out.", "These are the figures of the magnetic order that is given, and can change much with that order.", "The remaining notes are on the crystal's structure and ground state.", "r²SCAN can give a metal moments that are too large, or that the real one lacks, and can choose the wrong order."], "structure": {"cell": {"a": 5.135, "b": 19.48, "c": 5.082}, "sites": [["Y", "4c", 0, 0.0661, 0.25], ["Y", "4c", 0, 0.2492, 0.25], ["Y", "4c", 0, 0.4322, 0.25], ["Ag", "4c", 0, 0.6585, 0.25], ["Zn", "4c", 0, 0.8439, 0.25]], "relaxed_in": "r²SCAN", "starting_structure": "a calculated one from the Alexandria database"}, "values": {"plasma_frequency_eV": 2.29, "rms_fermi_velocity_1e5_m_per_s": 2.63, "resistivity_times_mean_free_path_1e-16_ohm_m2": 26.8, "lowest_plasma_frequency_eV": 1.74, "highest_plasma_frequency_eV": 2.56, "resistivity_times_mean_free_path_along_best_axis_1e-16_ohm_m2": 22.9, "resistivity_times_mean_free_path_along_worst_axis_1e-16_ohm_m2": 39.0}, "ground_state": {"method": "r²SCAN", "program": "dft", "energy_above_hull_meV_per_atom": 26, "magnetic_order": "antiferromagnetic"}, "notes_on_the_results": {"notes": ["The plasma frequency is 2.56 eV along c, 2.49 along a and 1.74 along b, with a root mean square of 2.29. On their own k-mesh, these sums have 0.74 states per eV and atom at the Fermi level.", "The resistivity times λ is 22.9 × 10⁻¹⁶ Ω m² along a, 23.5 along c and 39.0 along b, with a harmonic mean of 26.8."]}, "run_times": {"this_property": ["r²SCAN single point with band energies, 34 runs (20 atoms, 192 k-points, spin-polarised): from 1.8 min (bands at 37 k-points) to 6.6 min (bands at 320 k-points) on 16 vCPUs (AMD EPYC), summing to 2.8 h.", "BoltzTraP2, band interpolation and Boltzmann transport, 5 runs (20 atoms, 28 bands): from 4 s (37 irreducible k-points) to 23 s (1,326 irreducible k-points) on 4 vCPUs (AMD EPYC), summing to 44 s.", "BoltzTraP2, band interpolation and Boltzmann transport, 2 runs (20 atoms, 28 bands): 68 s (3,635 irreducible k-points) and 5.9 min (9,600 irreducible k-points) on 32 vCPUs.", "Together these used 48 vCPU-hours."]}}